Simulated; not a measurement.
{"formula": "BiRhS", "space_group": "P2_13", "property": "point defect", "of": {"defect": "Bi vacancy"}, "method": {"name": "DD-RSH-CAM supercell at one k-point, with the atoms held where r²SCAN left them after a search in PBEsol, and corrected for its size", "program": "VASP 6.6.1, with our DFT code for the band gap and the permittivities, our DFT code for the step to the valence-band top, and pydefect 0.10.1 for the correction", "known_error": "This sort of defect wasn't checked systematically, but donors' levels deeper than 0.1 eV were 0.4 eV from measured ones on average, and anion vacancies' 0.2 eV. Any check of this hybrid's levels against measurement, here or in the notes, used r²SCAN's step from the supercell's highest filled level to the valence-band top. None was repeated with the hybrid's own step, which is used here. That step is calculated in our DFT code, and is taken to be the same in VASP."}, "notes": ["This method has missed carriers that trap themselves on low-spin Co in its oxides, so it may miss one on Rh here, and a level near a band edge may in truth be deeper.", "Each charge's spin was chosen in PBEsol, at a k-point that splits degenerate levels, so a higher one may be the true one.", "The remaining notes are on the crystal's structure and ground state.", "Without spin–orbit coupling, the gap in r²SCAN of a compound of Pb, Bi or Po can be far wider than the real one, as it is in PbTe and Bi₂Te₃.", "With spin–orbit coupling a gap in r²SCAN is usually too narrow, so it needn't be nearer the real one than the gap without."], "caution": "Some of these results are doubtful; see the notes after them.", "structure": {"cell": {"a": 6.183}, "sites": [["Bi", "4a", 0.3723, 0.3723, 0.3723], ["Rh", "4a", 0.0205, 0.0205, 0.0205], ["S", "4a", 0.6185, 0.6185, 0.6185]], "relaxed_in": "r²SCAN", "starting_structure": "a calculated one from the Materials Project"}, "values": {"host_band_gap_eV": 0.76, "stable_charges": null, "transition_levels": [{"charges": "+1/0", "above_valence_band_eV": 0.2, "below_conduction_band_eV": 0.55}, {"charges": "0/-2", "above_valence_band_eV": null, "below_conduction_band_eV": null}]}, "ground_state": {"method": "r²SCAN", "program": "our DFT code", "energy_above_hull_meV_per_atom": 0, "magnetic_order": "none"}, "notes_on_the_results": {"notes": ["Charges from +3 to −3 were calculated, in a supercell of 48 atoms whose images lie 10.7 Å apart. There, at one mean-value k-point, away from Γ, VASP relaxed 24 defect structures with PBEsol, and then, with r²SCAN, the best at each charge that the defect held. A relaxation stops, often at its first step in the second functional, once it is predicted to gain under 4 meV more in the first or 8 meV in the second, and that gain is counted. One that runs out of steps may have up to 50 meV left. The size correction (after Kumagai and Oba) uses a static permittivity of 32.", "VASP then ran DD-RSH-CAM on seven of the defect's structures and on the perfect cell, with the atoms held. Those are the states that were stable in r²SCAN or might become so, and the hybrid hasn't tested any other charge. The valence-band top is the perfect cell's highest level, moved by DD-RSH-CAM's own step from its k-point to the true top, and the gap of 0.8 eV is DD-RSH-CAM's by our DFT code. These values leave out spin–orbit coupling, which narrows the ground state's gap by 0.14 eV. The step from the perfect cell's highest filled level to the valence-band top is 0.34 eV, by two DD-RSH-CAM runs in our DFT code on r²SCAN's structures: the perfect supercell at its one k-point, and the crystal's own cell on a k-mesh. Having only one k-point shifts that level, usually downwards through the exact exchange, and counting the step from it cancels that error. DD-RSH-CAM's share of exact exchange falls from 100% at short range to 4% at long range, which is the inverse of the crystal's electronic permittivity, and is half way between at 0.4 Å. Where a band edge is made of d levels whose shell isn't full, DD-RSH-CAM's gap can be far too wide: by 1 to 3 eV in the monoxides from MnO to NiO (Liu et al., 2020, J. Phys.: Condens. Matter 32, 015502). In our tests it is 0.7 eV too wide in TiO₂, whose shell is empty, and in LiCoO₂, whose cobalt has no moment, it is 6.5 eV where HSE06 gives 4.2.", "At a charge of −1 it was run only without spin, between two states that have spin. So a lower state there may have been missed, and the level that skips it isn't settled.", "A carrier that is widely spread in r²SCAN isn't shown to be localised in the hybrid. In so small a cell its exchange with itself and the size correction then make its level too deep, so that isn't settled.", "As the Fermi level rises through the gap, the defect's charge seems to go from +1 to 0, then −2. (+1/0) lies 0.20 eV above the valence-band top and 0.55 eV below the conduction-band bottom. (0/−2) isn't settled, and came out 0.38 eV above the valence-band top and 0.38 eV below the conduction-band bottom. It takes more than one electron at once (negative U), and there the charge −1 lies 0.29 eV higher.", "At a charge of +1, its nearest S (at first 2.64 Å away) moves about 0.15 Å inwards, and its 3 nearest Rh (at first 2.68 Å away) move about 0.15 Å outwards. At a charge of 0, with one unpaired electron and 61% of the atoms' spin on one Rh, its nearest S (at first 2.64 Å away) moves about 0.15 Å inwards, and its 3 nearest Rh (at first 2.68 Å away) move about 0.1 Å outwards. At a charge of −2, with three unpaired electrons and 70% of the atoms' spin on three Rh, its nearest S (at first 2.64 Å away) moves about 0.15 Å inwards, and its 3 nearest Rh (at first 2.68 Å away) move about 0.1 Å outwards.", "In DD-RSH-CAM some of the charge is in a band at a charge of −3, so that state is left out."]}, "run_times": {"this_property": ["Our DFT code, r²SCAN DFPT permittivity and Born charges with their ground state (12 atoms, 5×5×5 k-mesh, further k-points of its own for the field's response): 20 s on 16 vCPUs (AMD EPYC).", "Our DFT code, RPA@r²SCAN dielectric matrix at one q-point with its ground state (12 atoms, 4 k-points, 986 empty bands, 150 eV screening cutoff): 17 s on 16 vCPUs (AMD EPYC).", "Our DFT code, DD-RSH-CAM single point, 2 runs (12 atoms, 54 k-points): 40 to 45 s each on 16 vCPUs (AMD EPYC).", "Our DFT code, DD-RSH-CAM's screened stand-in single point with band energies (12 atoms, 54 k-points, bands at 4 k-points): 80 s on 16 vCPUs (AMD EPYC).", "Our DFT code, HSE06 single point with band energies (12 atoms, 54 k-points, bands at 4 k-points): 71 s on 16 vCPUs (AMD EPYC).", "Our DFT code, HSE06 single point (12 atoms, 54 k-points): 29 s on 16 vCPUs (AMD EPYC).", "Our DFT code, r²SCAN single point with band energies (12 atoms, 5×5×5 k-mesh, bands at 4 k-points): 12 s on 4 vCPUs (AMD EPYC).", "Our DFT code, r²SCAN DFPT Γ-point phonons, permittivity and Born charges with their ground state (12 atoms, 5×5×5 k-mesh, further k-points of its own for the field's response): 50 s on 16 vCPUs (AMD EPYC).", "pydefect, finite-size charge corrections, 33 runs: 1 to 2 s each on 4 vCPUs, summing to 65 s.", "Our DFT code, DD-RSH-CAM single point of the perfect supercell for the step to the valence-band top (48 atoms, 1 k-point): 32 s on 16 vCPUs (Intel Xeon).", "Our DFT code, DD-RSH-CAM single point with band edges for the step to the valence-band top (12 atoms, 64 k-points): 39 s on 16 vCPUs (Intel Xeon).", "Its runs, timed or not, include those on the perfect crystal, and the semilocal search for the defect's structures."]}}